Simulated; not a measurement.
{"formula": "Zr9Co7In14", "space_group": "Fm-3m", "property": "magnetic moments under pressure", "method": {"name": "r²SCAN, from cells of slightly less and more volume with the shape and atoms relaxed, at 0 K", "program": "dft", "known_error": "In our tests of r²SCAN on three strongly magnetic metals, the net moment's fall with pressure was within 12% of the measured one in two of them, but three times too small in YFe₂, and in 29 crystals whose d ln m/d ln V was 1 or more, another meta-GGA found no magnetic order in half, and typically differed by a factor of two in the rest."}, "notes": ["The remaining notes are on the crystal's structure and ground state.", "r²SCAN puts the magnetic metals Cr, Fe and Co too low in energy beside many of their compounds, so one that has been made can seem unstable, most of all where that element is among its competing phases.", "r²SCAN can give a metal moments that are too large, or that the real one lacks, and can choose the wrong order."], "structure": {"cell": {"a": 13.278}, "sites": [["Zr", "4a", 0, 0, 0], ["Zr", "32f", 0.3789, 0.3789, 0.3789], ["Co", "4b", 0.5, 0.5, 0.5], ["Co", "24e", 0.2776, 0, 0], ["In", "8c", 0.25, 0.25, 0.25], ["In", "48h", 0, 0.1707, 0.1707]], "relaxed_in": "r²SCAN", "starting_structure": "a calculated one from the Materials Project"}, "values": {"log_moment_slope_with_log_volume": 5.55, "hydrostatic_bulk_modulus_GPa": 106}, "ground_state": {"method": "r²SCAN", "program": "dft", "energy_above_hull_meV_per_atom": 17, "magnetic_order": "ferromagnetic"}, "notes_on_the_results": {"notes": ["With 2% less and more volume (steps of 0.02 in ln V), and the shape and atoms relaxed, in the same magnetic order, the pressure changes by +2.23 and −2.02 GPa, which is a bulk modulus of 106 GPa.", "The integral of the spin density's size, which is 0.16 μB per atom, changes by −10.43% when squeezed and by +11.77% when stretched, so d ln m/d ln V is 5.55. The net moment changes by −0.107 and +0.098 μB per formula unit."]}, "run_times": {"this_property": ["r²SCAN relaxation in a fixed cell, 3 runs (30 atoms, 6×6×6 k-mesh, spin-polarised): from 65 s (3 steps) to 2.2 min (4 steps) on 16 vCPUs (AMD EPYC), summing to 5.0 min."]}}